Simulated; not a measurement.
{"formula": "Ge8Te7Se", "space_group": "R3m", "property": "refractive index and optical absorption", "method": {"name": "r²SCAN+rVV10 by independent particles, moved to HSE06's gap, without excitons, local fields, phonons or spin–orbit coupling", "program": "dft", "known_error": "In our tests on 54 crystals with direct gaps over 1.2 eV, it missed the refractive index measured below the gap by 3% on average, while Abbe numbers were about a quarter too high, and absorption near the edge was often only half the measured."}, "notes": ["If p, d or f levels of Te form a band edge, spin–orbit coupling mixes them, which can shrink the spread between polarisations."], "caution": "Some of these results are doubtful; see the notes after them.", "values": {"refractive_index_at_long_wavelengths": 5.69, "electronic_permittivity": 32.4, "refractive_index_at_589_nm": 5.76, "refractive_index_at_589_nm_by_polarisation": {"across c": 5.59, "along c": 6.21}, "birefringence_at_long_wavelengths": 0.497, "birefringence_at_589_nm": 0.62, "abbe_number": null, "onset_of_direct_absorption_at_1_per_μm_eV": 0.92, "onset_above_band_gap_eV": 0.3, "onset_of_direct_absorption_at_10_per_μm_eV": 1.17, "direct_absorption_at_589_nm_per_μm": 110, "efficiency_of_an_ideal_solar_cell_0.5_μm_thick_by_direct_absorption_percent": 17.3}, "structure": {"cell": {"a": 8.284, "c": 21.624}, "sites": [["Ge", "3a", 0, 0, 0], ["Ge", "3a", 0, 0, 0.4993], ["Ge", "9b", 0.1585, 0.8415, 0.8318], ["Ge", "9b", 0.1654, 0.8346, 0.334], ["Te", "3a", 0, 0, 0.2663], ["Te", "9b", 0.1665, 0.8335, 0.0991], ["Te", "9b", 0.1666, 0.8334, 0.5991], ["Se", "3a", 0, 0, 0.7716]], "relaxed_in": "r²SCAN+rVV10", "starting_structure": "an ordered model of a disordered alloy, made by putting other elements into a structure from the Materials Project or the Crystallography Open Database and relaxing it with the learned potential PET-OMat"}, "ground_state": {"method": "r²SCAN+rVV10", "program": "dft", "energy_above_hull_meV_per_atom": 37, "magnetic_order": "none"}, "notes_on_the_results": {"notes": ["Every transition is moved up by 0.19 eV, which makes the least direct gap 0.68 eV, as in HSE06. The band gap in HSE06 is 0.62 eV, and without phonons nothing is absorbed between the two.", "The transition across r²SCAN+rVV10's least direct gap, at Γ, is allowed: its Kane energy 2|p|²/m is 2.04 eV, as a mean over polarisations (0.00 across c and 6.1 along c).", "Some polarisation reaches 1 per μm at 0.74 eV, and at 0.96 eV all of them do, a spread of 0.22 eV. By axis, it is first reached at 0.96 eV across c and 0.74 eV along c.", "Up to 8 eV, the mean ε₂, smoothed, has peaks of 56 at 2.0 eV and 6.4 at 6.2 eV.", "Light of 589 nm lies above the direct gap, so the index there is the real part of a complex one, which we haven't tested and which can change fast with the wavelength. The mean index doesn't rise from 656 nm to 486, where it is 6.55 and 3.66, so it has no Abbe number.", "Sunlight (AM1.5G) offers 61.5 mA/cm² above the band gap of 0.62 eV, of which a film 500 nm thick on a mirror, with no reflection at its front, absorbs 53.9 by direct transitions. With only the radiative loss of a perfect absorber with that gap, a film's efficiency would be 17.3%.", "Spin–orbit coupling, which is left out, narrows the band gap by 0.09 eV, and may move the onsets by as much.", "The onsets share the error of HSE06's gap. In our tests on 27 semiconductors to which it gave under 1 eV, HSE06 missed the measured gap by 0.2 eV on average.", "The remaining notes are on the crystal's structure and ground state.", "In r²SCAN+rVV10, a gap as narrow as this crystal's is often half the real one, or less."]}, "run_times": {"this_property": ["HSE06 single point with band energies (16 atoms, 50 k-points, bands at 3 k-points): 1.8 min on 16 vCPUs (AMD EPYC).", "r²SCAN+rVV10 single point with independent-particle optics, 2 runs (16 atoms, 108 k-points): 60 s (1 k-point for the optics, 21 empty bands) and 44 min (77 empty bands) on 4 vCPUs (AMD EPYC).", "Together these used 3.5 vCPU-hours."]}}